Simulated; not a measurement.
{"material": "amorphous Si₀.₇Ti₀.₃O₂ on SiGe₃", "family": "amorphous insulators on silicon, germanium and other cubic channels", "design": {"channel": "SiGe3", "host": "Si", "guest": "Ti", "share": 0.3, "nitrogen": 0}, "what": "one cell of amorphous Si₀.₇Ti₀.₃O₂", "formula": "Ti11O74Si26", "method": "Quenched from the melt with the learned potential PET-MAD, which also gave the vibrations, and relaxed with its cell in r²SCAN (our DFT code). The gap with vibrations is from one snapshot, so its difference from the gap at rest is noisy. A gap is at Γ. It passes over one filled level for every 20 anions, and up to as many empty ones that are spread over fewer than ten atoms. The optical permittivity is from r²SCAN in VASP.", "check_against_measurements": {"summary": "This method failed its check, against internal photoemission from one group on 12 channels and photoemission from seven groups on silicon. Between channels, a change in the insulator's conduction edge over the channel's valence edge was 0.68 eV off (root mean square), where 0.5 was allowed and predicting no change gives 0.70. A change of insulator was 0.69 eV off for electrons, against 0.64, and 0.87 for holes, against 0.92. Without silica, both were about twice as far off as predicting no change. Against internal photoemission, the conduction edges of insulators other than silica lay 0.5 eV too low on silicon, on average, and 0.5 eV too high on germanium. Barriers for holes were 0.7 eV too high on average, and Al₂O₃'s and HfO₂'s on silicon 0.9 to 2.3 eV too high. Nine of the alloy channels weren't compared, SiGe among them. The channel's gap, which the barrier for electrons subtracts, is unchecked, as are the density, the permittivity and the bonds.", "properties": {}}, "caveats": ["By our own rule, a cell is partly crystallised if its cations' strongest Bragg peak is over half a perfect crystal's. Glassy ones have 0.15 to 0.4 of it, and some lie between.", "The hybrid's gaps of these glasses can miss those of real films by about 2 eV either way. Silica's is 9.9 eV against a measured 8.9 (Afanas'ev and Stesmans, 2000)."], "quench_ps": 13.8, "partly_crystallised": false, "density_g_cm3": 2.279, "optical_permittivity_zz": 2.465, "gap_ev": {"r2scan": 4.332, "hse06": 5.627, "dielectric_dependent_pbe0": 8.027, "dielectric_dependent_pbe0_with_vibrations": 7.649}, "cations": {"Si": {"anions_around": 4.0, "median_bond_angstrom": 1.619}, "Ti": {"anions_around": 4.273, "median_bond_angstrom": 1.819}}, "largest_force_left_ev_angstrom": 0.041, "structure_from_learned_potential": {"lattice_angstrom": [[12.088, 0.0, 0.0], [0.0, 12.088, 0.0], [0.0, 0.0, 12.088]], "sites_fractional": [["Si", 0.9069, 0.2194, 0.3625], ["O", 0.801, 0.0754, 0.7376], ["Ti", 0.3479, 0.9019, 0.0406], ["O", 0.4874, 0.3976, 0.6762], ["O", 0.4082, 0.6002, 0.6193], ["Si", 0.477, 0.7918, 0.436], ["Si", 0.6485, 0.5056, 0.8583], ["O", 0.9492, 0.9704, 0.1424], ["O", 0.6232, 0.4066, 0.3276], ["O", 0.1832, 0.9537, 0.3044], ["O", 0.3419, 0.5139, 0.787], ["Si", 0.4342, 0.1744, 0.3971], ["Ti", 0.6628, 0.0703, 0.7106], ["O", 0.1482, 0.8957, 0.512], ["O", 0.2562, 0.9133, 0.9231], ["O", 0.0136, 0.1517, 0.7143], ["O", 0.6811, 0.7648, 0.724], ["O", 0.7657, 0.563, 0.8445], ["O", 0.9402, 0.1231, 0.4506], ["Si", 0.4978, 0.5039, 0.0674], ["O", 0.2181, 0.3274, 0.3804], ["O", 0.0925, 0.3478, 0.7531], ["Si", 0.114, 0.8749, 0.3844], ["Si", 0.8698, 0.6213, 0.5205], ["O", 0.968, 0.5069, 0.8388], ["O", 0.9848, 0.6376, 0.4532], ["O", 0.604, 0.5061, 0.985], ["O", 0.2227, 0.1776, 0.7861], ["O", 0.3599, 0.7708, 0.1164], ["O", 0.5626, 0.8112, 0.1809], ["Si", 0.4596, 0.726, 0.194], ["Ti", 0.1144, 0.3856, 0.2908], ["O", 0.5812, 0.0193, 0.8229], ["O", 0.3202, 0.0031, 0.1457], ["O", 0.1012, 0.5345, 0.3017], ["Si", 0.0466, 0.6526, 0.3346], ["Si", 0.6758, 0.1375, 0.1041], ["O", 0.475, 0.2513, 0.2971], ["Ti", 0.9555, 0.0126, 0.7339], ["O", 0.3453, 0.3263, 0.8922], ["O", 0.6051, 0.2065, 0.6833], ["O", 0.9085, 0.7791, 0.019], ["Ti", 0.8901, 0.9831, 0.4568], ["Si", 0.4579, 0.5231, 0.714], ["O", 0.0165, 0.1661, 0.0702], ["O", 0.8035, 0.527, 0.4489], ["Si", 0.0913, 0.4698, 0.8066], ["Si", 0.2953, 0.2023, 0.8947], ["Si", 0.9518, 0.8066, 0.8939], ["Ti", 0.2566, 0.5596, 0.6269], ["O", 0.1294, 0.3406, 0.1475], ["Si", 0.137, 0.2129, 0.106], ["O", 0.7364, 0.9889, 0.3977], ["O", 0.433, 0.7282, 0.3267], ["Ti", 0.6558, 0.902, 0.2489], ["Si", 0.5678, 0.326, 0.2362], ["Si", 0.9161, 0.0994, 0.1283], ["O", 0.3491, 0.0845, 0.3474], ["Si", 0.2567, 0.3059, 0.5074], ["O", 0.1716, 0.2337, 0.5818], ["O", 0.6378, 0.9656, 0.5851], ["O", 0.1394, 0.7493, 0.347], ["O", 0.5688, 0.7333, 0.5094], ["O", 0.381, 0.5084, 0.0011], ["O", 0.8012, 0.1198, 0.0604], ["O", 0.4817, 0.9445, 0.9947], ["O", 0.8812, 0.5743, 0.6468], ["O", 0.9704, 0.7005, 0.2343], ["O", 0.3756, 0.2419, 0.4962], ["O", 0.2491, 0.8104, 0.7315], ["O", 0.3801, 0.8451, 0.5093], ["O", 0.9946, 0.3184, 0.3466], ["O", 0.5498, 0.9049, 0.3849], ["Ti", 0.6834, 0.7966, 0.5945], ["O", 0.9816, 0.9006, 0.3696], ["O", 0.796, 0.2774, 0.4081], ["Ti", 0.251, 0.8114, 0.581], ["O", 0.6571, 0.3811, 0.8061], ["O", 0.6445, 0.0313, 0.1817], ["O", 0.5042, 0.3928, 0.1404], ["O", 0.1362, 0.5576, 0.717], ["O", 0.7802, 0.8318, 0.2205], ["O", 0.2168, 0.6744, 0.5409], ["O", 0.8062, 0.7385, 0.5216], ["O", 0.5563, 0.5729, 0.7869], ["O", 0.1009, 0.9603, 0.7561], ["O", 0.9143, 0.9292, 0.8565], ["O", 0.1799, 0.1489, 0.2164], ["O", 0.5452, 0.1135, 0.4475], ["Si", 0.1725, 0.8716, 0.8254], ["Si", 0.2593, 0.0492, 0.2545], ["O", 0.2205, 0.1932, 0.0052], ["O", 0.589, 0.1398, 0.0033], ["O", 0.399, 0.1196, 0.8989], ["O", 0.9073, 0.7178, 0.8058], ["Si", 0.3082, 0.4535, 0.9041], ["O", 0.6764, 0.3835, 0.5809], ["Si", 0.5129, 0.0575, 0.9296], ["Si", 0.6153, 0.0022, 0.4574], ["Ti", 0.723, 0.403, 0.4416], ["Si", 0.6081, 0.339, 0.6874], ["O", 0.9105, 0.9491, 0.5958], ["O", 0.2647, 0.427, 0.562], ["O", 0.661, 0.2477, 0.1785], ["O", 0.4986, 0.6059, 0.1534], ["Si", 0.8798, 0.5908, 0.7809], ["O", 0.8894, 0.1542, 0.2479], ["O", 0.0863, 0.7933, 0.8927], ["Ti", 0.9159, 0.8218, 0.1605], ["Si", 0.1234, 0.2258, 0.7083], ["O", 0.1758, 0.4687, 0.9137]]}, "structure_after_r2scan": {"lattice_angstrom": [[12.215, 0.157, -0.02], [0.157, 12.179, -0.117], [-0.02, -0.117, 11.959]], "sites_fractional": [["Si", 0.9055, 0.2223, 0.3615], ["O", 0.8069, 0.0834, 0.7427], ["Ti", 0.3527, 0.8982, 0.0373], ["O", 0.4924, 0.392, 0.6753], ["O", 0.4086, 0.5954, 0.6255], ["Si", 0.4804, 0.7928, 0.4371], ["Si", 0.6525, 0.5003, 0.8596], ["O", 0.9525, 0.9684, 0.1357], ["O", 0.6109, 0.4078, 0.334], ["O", 0.1891, 0.9465, 0.3051], ["O", 0.3438, 0.5018, 0.7887], ["Si", 0.4316, 0.1719, 0.3959], ["Ti", 0.6704, 0.0737, 0.7141], ["O", 0.1492, 0.8938, 0.5131], ["O", 0.2526, 0.9075, 0.9259], ["O", 0.0189, 0.1574, 0.7144], ["O", 0.6719, 0.763, 0.7317], ["O", 0.7662, 0.5592, 0.843], ["O", 0.9352, 0.134, 0.4585], ["Si", 0.5022, 0.5011, 0.0689], ["O", 0.2147, 0.3277, 0.3768], ["O", 0.0964, 0.3534, 0.7563], ["Si", 0.1139, 0.875, 0.3837], ["Si", 0.8646, 0.623, 0.5193], ["O", 0.9716, 0.5144, 0.8388], ["O", 0.9779, 0.6399, 0.4513], ["O", 0.609, 0.4963, 0.9877], ["O", 0.2276, 0.1826, 0.781], ["O", 0.3691, 0.7686, 0.1112], ["O", 0.5678, 0.8114, 0.1796], ["Si", 0.4681, 0.7265, 0.1913], ["Ti", 0.1103, 0.3849, 0.2871], ["O", 0.586, 0.0278, 0.8247], ["O", 0.3228, 0.9981, 0.1454], ["O", 0.0945, 0.5338, 0.2983], ["Si", 0.0407, 0.6531, 0.3326], ["Si", 0.6725, 0.1368, 0.1096], ["O", 0.4741, 0.2461, 0.2961], ["Ti", 0.9608, 0.0197, 0.7343], ["O", 0.3369, 0.3238, 0.9096], ["O", 0.6148, 0.2062, 0.6734], ["O", 0.9077, 0.7796, 0.0117], ["Ti", 0.8912, 0.994, 0.4565], ["Si", 0.4583, 0.5154, 0.7178], ["O", 0.0089, 0.1656, 0.0708], ["O", 0.796, 0.535, 0.443], ["Si", 0.0951, 0.4767, 0.8081], ["Si", 0.292, 0.2005, 0.8971], ["Si", 0.95, 0.8068, 0.8859], ["Ti", 0.2588, 0.5614, 0.6264], ["O", 0.1291, 0.3333, 0.1441], ["Si", 0.131, 0.2047, 0.1047], ["O", 0.7365, 0.9949, 0.402], ["O", 0.439, 0.731, 0.3246], ["Ti", 0.6571, 0.9035, 0.2491], ["Si", 0.5629, 0.3247, 0.2399], ["Si", 0.9134, 0.096, 0.1278], ["O", 0.3458, 0.0851, 0.3459], ["Si", 0.2547, 0.3078, 0.5048], ["O", 0.1696, 0.2397, 0.5785], ["O", 0.64, 0.9656, 0.5908], ["O", 0.1321, 0.7476, 0.3469], ["O", 0.5662, 0.7303, 0.5145], ["O", 0.386, 0.5107, 0.0023], ["O", 0.7962, 0.115, 0.0635], ["O", 0.4832, 0.9434, 0.9896], ["O", 0.879, 0.5697, 0.6435], ["O", 0.9666, 0.7025, 0.2309], ["O", 0.3727, 0.2426, 0.4951], ["O", 0.2487, 0.8068, 0.7304], ["O", 0.3819, 0.8486, 0.508], ["O", 0.9942, 0.3148, 0.3393], ["O", 0.5576, 0.9006, 0.3898], ["Ti", 0.6764, 0.7961, 0.6016], ["O", 0.9847, 0.9114, 0.3682], ["O", 0.7951, 0.2876, 0.3985], ["Ti", 0.2547, 0.8106, 0.5786], ["O", 0.6642, 0.3767, 0.8046], ["O", 0.6406, 0.0342, 0.1882], ["O", 0.5012, 0.3918, 0.1424], ["O", 0.14, 0.5613, 0.718], ["O", 0.7839, 0.8396, 0.219], ["O", 0.2235, 0.6742, 0.536], ["O", 0.8016, 0.7406, 0.5298], ["O", 0.5553, 0.5648, 0.792], ["O", 0.1036, 0.9643, 0.7598], ["O", 0.9148, 0.9293, 0.8494], ["O", 0.1726, 0.1385, 0.2144], ["O", 0.5394, 0.1083, 0.4496], ["Si", 0.1711, 0.8692, 0.8248], ["Si", 0.2578, 0.0435, 0.254], ["O", 0.2115, 0.1799, 0.0011], ["O", 0.5825, 0.1397, 0.011], ["O", 0.3973, 0.1187, 0.8994], ["O", 0.9, 0.7182, 0.7998], ["Si", 0.3085, 0.4532, 0.9099], ["O", 0.6817, 0.3879, 0.5809], ["Si", 0.5117, 0.0583, 0.9317], ["Si", 0.6166, 0.0018, 0.4623], ["Ti", 0.7198, 0.4106, 0.4388], ["Si", 0.615, 0.3379, 0.6838], ["O", 0.9178, 0.9575, 0.5946], ["O", 0.2653, 0.4286, 0.56], ["O", 0.6605, 0.2491, 0.1833], ["O", 0.5089, 0.6054, 0.1534], ["Si", 0.8776, 0.5904, 0.779], ["O", 0.8887, 0.1445, 0.2527], ["O", 0.0832, 0.7903, 0.8831], ["Ti", 0.9167, 0.823, 0.1545], ["Si", 0.1256, 0.2314, 0.7073], ["O", 0.178, 0.4784, 0.9173]]}, "run_times": ["r²SCAN and HSE06 on the channel's crystal in our DFT code (8 atoms): 227 s on 16 vCPUs (AMD EPYC).", "melt, quench and vibrations of the glass with PET-MAD, 6 runs (111 atoms): 951 to 2,157 s each on 4 vCPUs (AMD EPYC, Intel Xeon).", "r²SCAN relaxation of the glass in our DFT code, 6 runs (111 atoms): 108 to 285 s each on 16 vCPUs (AMD EPYC).", "levels of the glass in our DFT code, once with HSE06 and twice with dielectric-dependent PBE0, 6 runs (111 atoms): 272 to 908 s each on 16 vCPUs (AMD EPYC, Intel Xeon).", "melt and quench of the insulator on the channel with PET-MAD, 10 runs (236 atoms): 783 to 1,520 s each on 16 vCPUs (AMD EPYC, Intel Xeon).", "r²SCAN relaxation of the stack in our DFT code, 10 runs (236 atoms): 188 to 574 s each on 16 vCPUs (AMD EPYC, Intel Xeon)."]}